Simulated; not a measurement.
{"formula": "La4GeSbSe2", "space_group": "P2/m", "property": "plasma frequency and Fermi velocity", "method": {"name": "r²SCAN+rVV10", "program": "The DFT code and BoltzTraP2 26.3.1", "known_error": "In our tests on 28 metals, its plasma frequencies missed the measured ones by 13% in the median and were mostly too high, most of all in the magnets Fe and FeSn, at 1.7 and 2.6 times the measured."}, "notes": ["BoltzTraP2 interpolated the bands from 666 irreducible k-points. The sums over the Fermi surface are at 300 K, without spin–orbit coupling. The plasma frequency is Drude's, unscreened. All electrons are taken to have one mean free path λ, which isn't calculated. Correlations that make electrons heavier are left out."], "structure": {"cell": {"a": 7.609, "b": 4.435, "c": 7.707, "beta": 109.55}, "sites": [["La", "2m", 0.2509, 0, 0.7602], ["La", "2n", 0.2449, 0.5, 0.2394], ["Ge", "1a", 0, 0, 0], ["Sb", "1f", 0, 0.5, 0.5], ["Se", "1e", 0.5, 0.5, 0], ["Se", "1g", 0.5, 0, 0.5]], "relaxed_in": "r²SCAN+rVV10", "starting_structure": "a calculated one from the Alexandria database"}, "values": {"plasma_frequency_eV": 3.19, "rms_fermi_velocity_1e5_m_per_s": 6.52, "resistivity_times_mean_free_path_1e-16_ohm_m2": 31.7, "lowest_plasma_frequency_eV": 3.11, "highest_plasma_frequency_eV": 3.26, "resistivity_times_mean_free_path_along_best_axis_1e-16_ohm_m2": 30.6, "resistivity_times_mean_free_path_along_worst_axis_1e-16_ohm_m2": 33.2}, "ground_state": {"method": "r²SCAN+rVV10", "program": "dft", "energy_above_hull_meV_per_atom": 28, "magnetic_order": "none"}, "notes_on_the_results": {"notes": ["The plasma frequency is 3.26 eV along b, 3.19 at 16° from [101] and 3.11 at 15° from [10−1], with a root mean square of 3.19. On their own k-mesh, these sums have 0.28 states per eV and atom at the Fermi level.", "The resistivity times λ is 30.6 × 10⁻¹⁶ Ω m² along b, 31.5 at 3° from [101] and 33.2 at 2° from [10−1], with a harmonic mean of 31.7."]}, "run_times": {"this_property": ["r²SCAN+rVV10 single point with band energies, 5 runs (8 atoms, 200 k-points): from 12 s (bands at 100 k-points) to 34 s (bands at 666 k-points) on 16 vCPUs (AMD EPYC), summing to 99 s.", "BoltzTraP2, band interpolation and Boltzmann transport, 3 runs (8 atoms, 2 bands): from 2 s (100 irreducible k-points) to 4 s (241 irreducible k-points) on 4 vCPUs (Intel Xeon), summing to 9 s.", "Together these used 27 vCPU-minutes."]}}